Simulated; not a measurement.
{"formula": "Y3TaB7", "space_group": "Cmcm", "property": "plasma frequency and Fermi velocity", "method": {"name": "r²SCAN", "program": "The DFT code and BoltzTraP2 26.3.1", "known_error": "In our tests on 28 metals, its plasma frequencies missed the measured ones by 13% in the median and were mostly too high, most of all in the magnets Fe and FeSn, at 1.7 and 2.6 times the measured."}, "notes": ["BoltzTraP2 interpolated the bands from 6726 irreducible k-points. The sums over the Fermi surface are at 300 K, without spin–orbit coupling. The plasma frequency is Drude's, unscreened. All electrons are taken to have one mean free path λ, which isn't calculated. Correlations that make electrons heavier are left out."], "values": {"plasma_frequency_eV": 2.37, "rms_fermi_velocity_1e5_m_per_s": 2.91, "resistivity_times_mean_free_path_1e-16_ohm_m2": 29.0, "lowest_plasma_frequency_eV": 1.73, "highest_plasma_frequency_eV": 3.1, "resistivity_times_mean_free_path_along_best_axis_1e-16_ohm_m2": 17.8, "resistivity_times_mean_free_path_along_worst_axis_1e-16_ohm_m2": 51.5}, "structure": {"cell": {"a": 3.516, "b": 16.065, "c": 9.563}, "sites": [["Y", "4c", 0, 0.2444, 0.25], ["Y", "8f", 0, 0.1075, 0.559], ["Ta", "4c", 0, 0.0529, 0.25], ["B", "4c", 0, 0.4552, 0.25], ["B", "8f", 0, 0.2734, 0.5334], ["B", "8f", 0, 0.3656, 0.6457], ["B", "8f", 0, 0.4804, 0.592]], "relaxed_in": "r²SCAN", "starting_structure": "a calculated one from the Alexandria database"}, "ground_state": {"method": "r²SCAN", "program": "dft", "energy_above_hull_meV_per_atom": 26, "magnetic_order": "none"}, "notes_on_the_results": {"notes": ["The plasma frequency is 3.10 eV along a, 2.07 along c and 1.73 along b, with a root mean square of 2.37. On their own k-mesh, these sums have 0.31 states per eV and atom at the Fermi level.", "The resistivity times λ is 17.8 × 10⁻¹⁶ Ω m² along a, 36.1 along c and 51.5 along b, with a harmonic mean of 29.0."]}, "run_times": {"this_property": ["r²SCAN single point with band energies, 23 runs (22 atoms, 192 k-points): from 13 s (bands at 64 k-points) to 41 s (bands at 748 k-points) on 16 vCPUs (AMD EPYC), summing to 10 min.", "BoltzTraP2, band interpolation and Boltzmann transport, 5 runs (22 atoms): from 3 s (6 bands, 64 irreducible k-points) to 48 s (7 bands, 2,541 irreducible k-points) on 4 vCPUs (AMD EPYC), summing to 66 s.", "BoltzTraP2, band interpolation and Boltzmann transport (22 atoms, 7 bands, 6,726 irreducible k-points): 2.3 min on 32 vCPUs (AMD EPYC).", "Together these used 4.0 vCPU-hours."]}}